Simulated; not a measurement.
{"formula": "Ti3Co4Cu", "space_group": "R-3m", "property": "magnetic ground state among collinear orders", "method": {"name": "r²SCAN", "program": "dft", "known_error": "On metals of V to Ni other than oxides and halides in our tests, it told rightly whether a magnet has a net moment or is an antiferromagnet in 82 of 96, made strong magnets' net moments 14% too large on average, and gave moments to 13 of 22 that have no magnetic order. Its competing phases and elements may have used any of our builds. Put on one zero, their energies agreed within 0.13 meV per atom in nine of ten, but about one magnetic run in fifty ended in another state."}, "notes": ["The moments are spins alone, and a site's is that within a sphere whose radius is about 0.4 of its atom's shortest bond.", "A label such as Ti2 counts that element's sites, in the structure's order.", "r²SCAN puts the magnetic metals Cr, Fe and Co too low in energy beside many of their compounds, so one that has been made can seem unstable, most of all where that element is among its competing phases.", "Plain r²SCAN's moments in the antiferromagnetic metals that we tested were about right where the measured ones are large, but 1 to 2 μB too high where those are about 2 μB or less. Plain r²SCAN also gives moments, small or large, to many metals that have no magnetic order."], "caution": "Some of these results are doubtful; see the notes after them.", "values": {"magnetic_order": "antiferromagnetic", "kind_of_order_is_decided_in_this_method": true, "net_moment_μB_per_formula_unit": 0.0, "site_moments_μB": {"Ti2": [0.04, -0.04], "Co1": [1.1, -1.1], "Co2": [1.19, -1.19]}, "list_of_orders": [{"order": "the ground state's order (spins opposed in 1/3 of the Co2–Co2 pairs at 2.87 Å and 1/3 of the Co1–Co1 pairs at 3.03 Å)", "energy_meV_per_magnetic_atom": -17.6}, {"order": "parallel spins (0.5 μB on Ti)", "energy_meV_per_magnetic_atom": 0}, {"order": "spins opposed in 2/3 of the Co2–Co2 pairs at 2.87 Å and 1/3 of the Co1–Co1 pairs at 3.03 Å", "energy_meV_per_magnetic_atom": 26}, {"order": "spins opposed in all of the Co1–Ti2 pairs at 2.46 Å, none at 2.48 Å, all of the Co2–Ti2 pairs at 2.64 Å, none of the Co2–Co2 pairs at 2.87 Å and all of the Co1–Co1 pairs at 3.03 Å (0.3 μB on Ti)", "energy_meV_per_magnetic_atom": 30}]}, "structure": {"cell": {"a": 4.133, "c": 20.284}, "sites": [["Ti", "3a", 0, 0, 0], ["Ti", "6c", 0, 0, 0.243], ["Co", "6c", 0, 0, 0.121], ["Co", "6c", 0, 0, 0.3729], ["Cu", "3b", 0, 0, 0.5]], "relaxed_in": "r²SCAN", "starting_structure": "a calculated one from the Alexandria database"}, "ground_state": {"method": "r²SCAN", "program": "dft", "energy_above_hull_meV_per_atom": 29}, "notes_on_the_results": {"notes": ["By their coarse meshes of k-points, the list's energies can be several meV off.", "Spins are opposed in 1/3 of the Co2–Co2 pairs at 2.88 Å and in 1/3 of the Co1–Co2 pairs at 2.90 Å.", "This is the lowest state found from 35 collinear starts. The list's distances and energies, per Co, are from rougher runs with fewer k-points, on the structure relaxed from parallel spins. With the two compared states relaxed and with the full k-points, this state lies 27 meV per Co below parallel spins. The list leaves out further states, from +41 up.", "In its magnetic order, a distortion strains the crystal by up to 2.6% and shifts atoms by up to 0.02 Å, which is averaged out in the structure that is given."]}}